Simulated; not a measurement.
{"property": "migration barrier of a dopant or an impurity", "host": "SnO2", "host_structure": "rutile", "guest": "Ar", "defect": "interstitial Ar", "charge": 0, "unpaired_electrons": 0, "choice_of_charge": "Only this charge was tried. It needn't be the stable one at a given Fermi level.", "definition": "The highest point of the lowest path that was found on which the guest can travel without end in at least one direction, counted from the defect's lowest form (a form is a relaxed local minimum), at a fixed charge and spin. As for diffusion in equilibrium, the path needn't pass through that form, though a guest that starts there has to get out of it first. The guest may take a host atom's site while that atom stays beside it (within 3.3 Å for the lowest form, unless the path has a lower one, and about 4.7 Å on the way, or 0.3 Å more in the larger cell). It leaves out the energy to form the defect, and any trapping at others.", "method": "Plane-wave PAW DFT in our DFT code, on the host's r²SCAN lattice, with the supercell fixed and all atoms free. Forms were relaxed from many starts and joined by climbing-image elastic bands, in r²SCAN at 420 eV, in 72 sites with one mean-value k-point. The search then went on from its low forms and hops in 270 sites with one mean-value k-point. In all it took 43 relaxations and 18 bands in r²SCAN. r²SCAN's barrier is from single points on the deciding structures, at 520 eV with 2×2×2 k-points. HSE06's adds to each of those the change from r²SCAN to HSE06 in the 72-site cell, where both relaxed the forms and the bands. HSE06 had no search of its own. The barrier has no spin polarisation. Single points at 420 eV, with the searches' k-points, then tested the lowest form and the highest saddle against r²SCAN's triplet and, if that lay under 2.5 eV above, against a start with opposite spins. Warnings about magnetism can come from those. There is no zero-point, thermal, spin–orbit or added dispersion term.", "known_errors": "Against measured barriers of interstitials, r²SCAN missed 13 in covalent semiconductors, mostly silicon, by 0.11 eV on average (at worst 0.75 too low); 5 of H, Li and He in TiO₂, SnO₂ and In₂O₃ by 0.42 eV on average (at worst 1.15 too low); and 10 loosely measured ones, most in nitrides, by 0.43 eV on average (at worst 1.15 too low). HSE06 did about as well. None was of a halogen or in HfO₂, ZrO₂ or Al₂O₃, and a measured barrier can include trapping or be along a harder direction. The search can miss a lower form or path. A second one, with other random starts and twice the effort, moved 3 of 97 barriers by over 0.1 eV. VASP, on the same structures, came within 0.02 eV of 18 r²SCAN barriers of closed-shell defects in hosts with a gap, on average, and 0.11 at worst.", "migration_barrier_eV": {"r2SCAN": 0.24, "HSE06": 0.21}, "r2SCAN_barrier_is_for_travel": "along [0 0 1]", "directions": {"about": "These are r²SCAN's as relaxed, and those by extent count from form A. Directions and planes are in the conventional cell, and stand for their equivalents, which together may span more dimensions than one path does. All but the lowest had a lighter search, and so are upper bounds.", "r2SCAN_barriers_by_extent_of_travel_eV": {"along [0 0 1]": 0.23, "in all three dimensions": 2.17}}, "path": {"about": "Structures and energies here are r²SCAN's as relaxed, before the final single points, and energies count from form A. A letter stands for all of a form's copies by symmetry, and a hop may be taken either way. Up to five of the lowest forms are listed, with those on the path. Other atoms than those named may lie well off their sites.", "forms": {"A": {"r2SCAN_energy_eV": 0.0, "is": "Ar between the sites. Nearest to the guest are 4 O at 2.37 Å, 4 Sn at 2.65 to 2.66 Å and at least 4 O at 2.86 to 2.88 Å."}}, "hops": [{"hop": 1, "between": ["A", "A"], "largest_moves": "Ar by 1.6 Å", "r2SCAN_energies_along_it_eV": [0.0, 0.11, 0.23, 0.11, 0.0], "is_the_highest": true}], "a_sequence_of_hops_that_repeats": [1], "at_the_highest_saddle": "Nearest to the guest are 6 O at 2.35 to 2.50 Å and 2 Sn at 2.58 Å."}, "r2SCAN_as_relaxed_by_sites_in_the_supercell_eV": {"72": 0.23, "270": 0.23, "72, for the larger cell's form and saddle": 0.23}, "structures": {"about": "The cells are the host's r²SCAN ones. The atoms are those within 4.5 Å of the guest, in Å from it, as r²SCAN relaxed them. The saddle needn't lie beside the lowest form.", "space_group": "P4_2/mnm (136)", "conventional_cell_ang": [[4.76, 0.0, 0.0], [0.0, 4.76, 0.0], [0.0, 0.0, 3.2]], "supercell_ang": [[14.28, 0.0, 0.0], [0.0, 14.28, 0.0], [0.0, 0.0, 16.002]], "lowest_form": ["Ar 0.00 0.00 0.00", "O -1.26 -1.83 -0.84", "O 1.26 1.83 -0.84", "O 1.82 -1.25 0.86", "O -1.83 1.25 0.86", "Sn 2.53 0.02 -0.79", "Sn -0.03 2.53 0.82", "Sn -2.54 -0.02 -0.79", "Sn 0.02 -2.53 0.82", "O 1.42 -0.88 -2.32", "O -1.43 0.88 -2.32", "O 0.88 1.42 2.34", "O -0.89 -1.42 2.34", "Sn 0.04 2.40 -2.39", "Sn -0.05 -2.40 -2.39", "Sn 2.40 -0.05 2.41", "Sn -2.41 0.05 2.41", "O -0.93 3.33 -0.82", "O 0.92 -3.33 -0.82", "O 3.33 0.93 0.84", "O -3.34 -0.93 0.84", "O 3.37 0.89 -2.43", "O -3.38 -0.89 -2.43", "O -0.90 3.37 2.45", "O 0.89 -3.38 2.45", "O 3.94 -1.44 -0.82", "O 1.44 3.94 0.84", "O -3.94 1.44 -0.82", "O -1.44 -3.94 0.84", "O 0.93 1.45 -3.99", "O -0.94 -1.45 -3.99", "O 1.45 -0.93 4.01", "O -1.46 0.93 4.01"], "highest_saddle": ["Ar 0.00 0.00 0.00", "O 1.93 -1.33 0.00", "O -1.93 1.33 0.00", "O -1.04 -1.61 -1.60", "O 1.04 1.61 -1.60", "O 1.04 1.61 1.60", "O -1.04 -1.61 1.60", "Sn 0.04 -2.58 0.00", "Sn -0.04 2.58 0.00", "Sn 2.46 -0.03 -1.60", "Sn -2.46 0.03 -1.60", "Sn 2.46 -0.03 1.60", "Sn -2.46 0.03 1.60", "O 3.32 0.93 0.00", "O -3.32 -0.93 0.00", "O 1.43 -0.91 -3.16", "O -1.43 0.91 -3.16", "O 1.43 -0.91 3.16", "O -1.43 0.91 3.16", "O 0.91 -3.38 -1.65", "O -0.91 3.38 -1.65", "O 0.91 -3.38 1.65", "O -0.91 3.38 1.65", "Sn 0.04 2.39 -3.20", "Sn -0.04 -2.39 -3.20", "Sn 0.04 2.39 3.20", "Sn -0.04 -2.39 3.20", "O 1.45 3.94 0.00", "O -1.45 -3.94 0.00"]}, "warnings_in_any_run_including_those_set_aside": {"cutoff_below_recommended": "The cutoff of 420 eV is below the recommended 510 eV.", "lost_moment": "An atom or the cell lost its initial magnetic moment."}, "run_times": ["a first look at one charge, with several r²SCAN relaxations side by side, in our DFT code (73 atoms): 202 s on 16 vCPUs (AMD EPYC).", "a stretch of the search, which is many r²SCAN relaxations and elastic bands, in our DFT code, 2 runs (73 to 271 atoms): 1,500 to 2,953 s each on 16 vCPUs (AMD EPYC).", "r²SCAN single point, in our DFT code, 2 runs (73 atoms): 16 to 18 s each on 16 vCPUs (AMD EPYC).", "r²SCAN single point, at the higher cutoff and on the finer mesh, in our DFT code, 2 runs (271 atoms): 385 to 416 s each on 16 vCPUs (AMD EPYC).", "relaxations in r²SCAN and then in HSE06, in our DFT code (73 atoms): 87 s on 16 vCPUs (AMD EPYC).", "elastic bands in r²SCAN and then in HSE06, with their ends' relaxations, in our DFT code (73 atoms): 243 s on 16 vCPUs (AMD EPYC).", "HSE06 single point, in our DFT code (73 atoms): 95 s on 16 vCPUs (AMD EPYC).", "r²SCAN single points that test a closed shell against spin-polarised states, in our DFT code, 3 runs (73 to 271 atoms): 40 to 737 s each on 16 vCPUs (AMD EPYC)."]}